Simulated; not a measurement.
{"formula": "Zr3CoN", "space_group": "Cmcm", "property": "relaxed structure and formation energy", "method": {"name": "r²SCAN", "program": "dft", "known_error": "On magnetic metals in our tests, it missed measured formation enthalpies by 0.08 eV per atom and volumes by 2% on average. Its competing phases and elements may have used one too. Put on one zero, their energies agreed within 0.13 meV per atom in nine of ten, but about one magnetic run in fifty ended in another state."}, "notes": ["A learned potential took the relaxation's first steps, and DFT finished it. No distortion of lower symmetry was looked for, except any that an order of spins or orbitals brings, so the crystal may be unstable against one.", "The hull is built from a list of measured and predicted phases of these elements, in the same method. Most of those were relaxed by a learned potential and then loosely by DFT, which in a few left the potential's cell as it was.", "In our tests the cohesive energies of 22 transition metals missed by 0.4 eV per atom on average, and a compound carries its elements' errors in proportion.", "The states at the Fermi level are averaged over about 0.1 eV.", "A label such as Zr1 counts that element's sites, in the structure's order.", "Our list of phases has no other structure of this formula, so none was compared.", "r²SCAN can give a metal moments that are too large, or that the real one lacks, and can choose the wrong order."], "caution": "Some of these results are doubtful; see the notes after them.", "structure": {"cell": {"a": 3.289, "b": 11.207, "c": 8.777}, "sites": [["Zr", "4c", 0, 0.0646, 0.25], ["Zr", "8f", 0, 0.3678, 0.0634], ["Co", "4c", 0, 0.7479, 0.25], ["N", "4a", 0, 0, 0]], "relaxed_in": "r²SCAN", "before_relaxation": {"source": "a calculated one, made by putting other elements into a structure from the Materials Project or the Crystallography Open Database and relaxing it with the learned potential PET-OMat", "space_group": "Cmcm", "cell": {"a": 3.302, "b": 11.176, "c": 8.77}, "sites": [["Zr", "4c", 0, 0.0666, 0.25], ["Zr", "8f", 0, 0.3676, 0.0622], ["Co", "4c", 0, 0.7502, 0.25], ["N", "4a", 0, 0, 0]]}}, "values": {"formation_energy_eV_per_atom": -0.963, "energy_above_hull_meV_per_atom": 0, "cohesive_energy_eV_per_atom": 6.28, "band_gap_eV": 0.0, "states_at_fermi_level_per_eV_per_atom": 0.43, "unenhanced_sommerfeld_coefficient_mJ_per_K2_per_mol_of_atoms": 1.02, "density_g_per_cm3": 7.12, "volume_Å3_per_atom": 16.18, "magnetic_order": "ferromagnetic", "kind_of_order_is_decided_in_this_method": false, "net_moment_μB_per_formula_unit": 0.78, "dimensions_of_bonding": 3, "is_polar": false, "nearest_neighbours_Å": {"Zr–N": 2.28, "Zr–Co": 2.63}, "neighbours": {"Zr1": "2 N at 2.31 Å (144° apart), 2 Co at 2.63 Å and 10 Zr (4 at 3.20 and 6 at 3.29 Å)", "Zr2": "2 N at 2.28 Å (92° apart), 3 Co (2 at 2.68 and 1 at 3.04 Å) and 10 Zr at 3.16 to 3.30 Å", "Co": "8 Zr (2 at 2.63, 4 at 2.68 and 2 at 3.04 Å)", "N": "6 Zr (4 at 2.28 and 2 at 2.31 Å) [NZr₆ octahedron]"}, "shortest_distances_of_other_pairs_Å": {"Co–Co": 3.29}, "lowest_mixture_of_other_formulas": [{"formula": "Zr2N", "space_group": "P4_2/mnm", "share_of_atoms": 0.6, "formation_energy_eV_per_atom": -1.38, "structure_is_from": "the Materials Project"}, {"formula": "ZrCo", "space_group": "Pm-3m", "share_of_atoms": 0.4, "formation_energy_eV_per_atom": -0.318, "structure_is_from": "the Materials Project"}], "energy_above_that_mixture_meV_per_atom": -8}, "notes_on_the_results": {"notes": ["The formation energy is relative to ω-Zr (lower in r²SCAN than its usual form), ferromagnetic fcc Co (lower in r²SCAN than its usual form) and N₂ molecules.", "The relaxed crystal is itself among the listed phases, one from Alexandria.", "The magnetic order is undecided, since the lowest states are too close to rank with confidence."]}, "run_times": {"relaxation_and_ground_state": ["The learned potential PET-OMat, first guess at the structure, which DFT may not use (10 atoms): 7 s on 4 vCPUs (AMD EPYC).", "r²SCAN single point, 5 runs (10 atoms): from 14 s (81 k-points, spin-polarised) to 43 s (288 k-points, spin-polarised, light settings) on 4 vCPUs (AMD EPYC), summing to 2.3 min.", "r²SCAN single point, 15 runs (spin-polarised): from 10 s (10 atoms, 324 k-points, light settings) to 95 s (40 atoms, 96 k-points, light settings) on 16 vCPUs (AMD EPYC), summing to 7.9 min.", "r²SCAN relaxation, 3 runs (spin-polarised): from 19 s (10 atoms, 288 k-points, 5 steps) to 33 s (20 atoms, 160 k-points, 4 steps) on 16 vCPUs (AMD EPYC), summing to 80 s.", "r²SCAN single point with band energies (10 atoms, 640 k-points, bands at 238 k-points, spin-polarised): 35 s on 16 vCPUs (AMD EPYC).", "Together these used 2.8 vCPU-hours."]}}